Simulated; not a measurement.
{"series": "added X (1.0 per nm², or 1/16 for each (1×1) cell of the unreconstructed face), on bare Cu(100)", "what_changes": "the halogen X", "about": "These values are gathered from the members' own records, and the series may have further members that aren't given here. A pair of members is compared in the methods that have both. The methods disagree on it if two put it in opposite orders, each by more than any stated margin, and it's otherwise too close to tell if one is within that margin. Signs are counted likewise. A percentage is null where the mean size is within the margin. Agreement between methods doesn't show that they're right.", "quantities": [{"quantity": "the mean energy of 1/2 X₂(g) → X(surface), in eV", "methods_and_checks": ["r²SCAN+rVV10, on the lowest structures that a search on learned potentials and DFT's relaxations found. A mean or a change counts from the starting surface. RPBE and rev-vdW-DF2 are single points on the r²SCAN+rVV10 structures and lattice, and of those only rev-vdW-DF2 has dispersion. The cell keeps the untreated lattice, so a modified layer can be strained. Energies have no zero-point, thermal or spin–orbit terms, and none is a barrier. Against measurements, r²SCAN+rVV10 overbound atoms on metals by a mean 12% of their bonds (28% for halogens), where RPBE erred by 5%, and its shifts of levels were off by 38%. Both missed our marks."], "members": [{"member": "F", "note": "The added atoms lie on the surface, and break none of its back bonds.", "r²SCAN+rVV10": -3.31, "RPBE": -2.67, "rev-vdW-DF2": -2.97}, {"member": "Cl", "note": "The added atoms lie on the surface, and break none of its back bonds.", "r²SCAN+rVV10": -2.48, "RPBE": -1.63, "rev-vdW-DF2": -2.07}, {"member": "Br", "note": "The added atoms lie on the surface, and break none of its back bonds.", "r²SCAN+rVV10": -2.37, "RPBE": -1.52, "rev-vdW-DF2": -1.97}, {"member": "I", "note": "The added atoms lie on the surface, and break none of its back bonds.", "r²SCAN+rVV10": -2.25, "RPBE": -1.38, "rev-vdW-DF2": -1.88}], "agreement": {"margin": 0.03, "all methods": {"on_each_member's_sign": {"agree": 4, "disagree": 0}, "on_each_pair's_order": {"agree": 6, "disagree": 0}}, "RPBE against r²SCAN+rVV10": {"on_each_member's_sign": {"agree": 4, "disagree": 0}, "on_each_pair's_order": {"agree": 6, "disagree": 0}, "mean_difference": 0.803, "mean_absolute_difference_as_percent_of_the_mean_size": 30.8, "mean_absolute_difference_in_changes_between_members_as_percent_of_their_mean_size": 21.0}, "rev-vdW-DF2 against r²SCAN+rVV10": {"on_each_member's_sign": {"agree": 4, "disagree": 0}, "on_each_pair's_order": {"agree": 6, "disagree": 0}, "mean_difference": 0.38, "mean_absolute_difference_as_percent_of_the_mean_size": 14.6, "mean_absolute_difference_in_changes_between_members_as_percent_of_their_mean_size": 7.3}}}, {"quantity": "the change of the work function, in eV", "methods_and_checks": ["r²SCAN+rVV10, on the lowest structures that a search on learned potentials and DFT's relaxations found. A mean or a change counts from the starting surface. RPBE and rev-vdW-DF2 are single points on the r²SCAN+rVV10 structures and lattice, and of those only rev-vdW-DF2 has dispersion. The cell keeps the untreated lattice, so a modified layer can be strained. Energies have no zero-point, thermal or spin–orbit terms, and none is a barrier. Against measurements, r²SCAN+rVV10 overbound atoms on metals by a mean 12% of their bonds (28% for halogens), where RPBE erred by 5%, and its shifts of levels were off by 38%. Both missed our marks."], "members": [{"member": "F", "r²SCAN+rVV10": 0.3, "RPBE": 0.29, "rev-vdW-DF2": 0.3}, {"member": "Cl", "r²SCAN+rVV10": 0.09, "RPBE": 0.1, "rev-vdW-DF2": 0.09}, {"member": "Br", "r²SCAN+rVV10": 0.05, "RPBE": 0.05, "rev-vdW-DF2": 0.04}, {"member": "I", "r²SCAN+rVV10": -0.06, "RPBE": -0.04, "rev-vdW-DF2": -0.08}], "agreement": {"margin": 0.03, "all methods": {"on_each_member's_sign": {"agree": 4, "disagree": 0}, "on_each_pair's_order": {"agree": 6, "disagree": 0}}, "RPBE against r²SCAN+rVV10": {"on_each_member's_sign": {"agree": 4, "disagree": 0}, "on_each_pair's_order": {"agree": 6, "disagree": 0}, "mean_difference": 0.005, "mean_absolute_difference_as_percent_of_the_mean_size": 8.0, "mean_absolute_difference_in_changes_between_members_as_percent_of_their_mean_size": 8.9}, "rev-vdW-DF2 against r²SCAN+rVV10": {"on_each_member's_sign": {"agree": 4, "disagree": 0}, "on_each_pair's_order": {"agree": 6, "disagree": 0}, "mean_difference": -0.0075, "mean_absolute_difference_as_percent_of_the_mean_size": 6.0, "mean_absolute_difference_in_changes_between_members_as_percent_of_their_mean_size": 6.3}}}, {"quantity": "the energy to take off Cu(g), in eV", "methods_and_checks": ["r²SCAN+rVV10. Each value is one local removal from the lowest structure that a search found, with ligands from within 5 Å. What stays behind was only relaxed, so a value is an upper bound, and can jump by several eV between members with the atom that was within reach and how well its hole heals. All the methods share those structures, so their agreement doesn't make such a jump a trend in etching. None has been checked against a measurement. RPBE and rev-vdW-DF2 are single points on the r²SCAN+rVV10 structures and lattice, and of those only rev-vdW-DF2 has dispersion. The cell keeps the untreated lattice, so a modified layer can be strained. Energies have no zero-point, thermal or spin–orbit terms, and none is a barrier."], "members": [{"member": "F", "note": "Bonds cut: 8 Cu–Cu and 1 Cu–F.", "r²SCAN+rVV10": 4.52, "RPBE": 3.28, "rev-vdW-DF2": 3.93}, {"member": "Cl", "note": "Bonds cut: 8 Cu–Cu and 1 Cu–Cl.", "r²SCAN+rVV10": 4.54, "RPBE": 3.23, "rev-vdW-DF2": 3.91}, {"member": "Br", "note": "Bonds cut: 8 Cu–Cu and 1 Cu–Br.", "r²SCAN+rVV10": 4.59, "RPBE": 3.29, "rev-vdW-DF2": 3.96}, {"member": "I", "note": "Bonds cut: 8 Cu–Cu and 1 Cu–I.", "r²SCAN+rVV10": 4.64, "RPBE": 3.35, "rev-vdW-DF2": 4.02}], "agreement": {"margin": 0.03, "all methods": {"on_each_member's_sign": {"agree": 4, "disagree": 0}, "on_each_pair's_order": {"agree": 4, "disagree": 0, "too_close_to_tell": 2}}, "RPBE against r²SCAN+rVV10": {"on_each_member's_sign": {"agree": 4, "disagree": 0}, "on_each_pair's_order": {"agree": 4, "disagree": 0, "too_close_to_tell": 2}, "mean_difference": -1.28, "mean_absolute_difference_as_percent_of_the_mean_size": 28.1, "mean_absolute_difference_in_changes_between_members_as_percent_of_their_mean_size": 53.7}, "rev-vdW-DF2 against r²SCAN+rVV10": {"on_each_member's_sign": {"agree": 4, "disagree": 0}, "on_each_pair's_order": {"agree": 4, "disagree": 0, "too_close_to_tell": 2}, "mean_difference": -0.617, "mean_absolute_difference_as_percent_of_the_mean_size": 13.5, "mean_absolute_difference_in_changes_between_members_as_percent_of_their_mean_size": 31.7}}}, {"quantity": "the energy to take off CuX(g), in eV", "methods_and_checks": ["r²SCAN+rVV10. Each value is one local removal from the lowest structure that a search found, with ligands from within 5 Å. What stays behind was only relaxed, so a value is an upper bound, and can jump by several eV between members with the atom that was within reach and how well its hole heals. All the methods share those structures, so their agreement doesn't make such a jump a trend in etching. None has been checked against a measurement. RPBE and rev-vdW-DF2 are single points on the r²SCAN+rVV10 structures and lattice, and of those only rev-vdW-DF2 has dispersion. The cell keeps the untreated lattice, so a modified layer can be strained. Energies have no zero-point, thermal or spin–orbit terms, and none is a barrier."], "members": [{"member": "F", "note": "Bonds cut: 8 Cu–Cu and 1 Cu–F. It had 1 of its 1 ligand already.", "r²SCAN+rVV10": 4.55, "RPBE": 2.99, "rev-vdW-DF2": 3.8}, {"member": "Cl", "note": "Bonds cut: 8 Cu–Cu and 3 Cu–Cl. It had 1 of its 1 ligand already.", "r²SCAN+rVV10": 4.59, "RPBE": 2.84, "rev-vdW-DF2": 3.83}, {"member": "Br", "note": "Bonds cut: 8 Cu–Cu and 4 Cu–Br. It had none of its 1 ligand, and took 1 from other atoms.", "r²SCAN+rVV10": 4.69, "RPBE": 2.92, "rev-vdW-DF2": 3.93}, {"member": "I", "note": "Bonds cut: 8 Cu–Cu and 3 Cu–I. It had 1 of its 1 ligand already.", "r²SCAN+rVV10": 4.82, "RPBE": 3.01, "rev-vdW-DF2": 4.06}], "agreement": {"margin": 0.03, "all methods": {"on_each_member's_sign": {"agree": 4, "disagree": 0}, "on_each_pair's_order": {"agree": 3, "disagree": 2, "too_close_to_tell": 1}}, "RPBE against r²SCAN+rVV10": {"on_each_member's_sign": {"agree": 4, "disagree": 0}, "on_each_pair's_order": {"agree": 3, "disagree": 2, "too_close_to_tell": 1}, "mean_difference": -1.72, "mean_absolute_difference_as_percent_of_the_mean_size": 36.9, "mean_absolute_difference_in_changes_between_members_as_percent_of_their_mean_size": 84.6}, "rev-vdW-DF2 against r²SCAN+rVV10": {"on_each_member's_sign": {"agree": 4, "disagree": 0}, "on_each_pair's_order": {"agree": 5, "disagree": 0, "too_close_to_tell": 1}, "mean_difference": -0.758, "mean_absolute_difference_as_percent_of_the_mean_size": 16.2, "mean_absolute_difference_in_changes_between_members_as_percent_of_their_mean_size": 3.3}}}]}